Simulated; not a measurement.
{"formula": "C11H8Cl3HgN3O", "space_group": "P-1", "property": "Bader charges", "method": {"name": "r²SCAN+rVV10, with Bader's analysis of the density", "program": "our DFT code", "known_error": "In our tests on over 100 crystals, our DFT code's and VASP's mean charges of an element differed by 0.01 e in the median, and by about 0.3 e at most, in perchlorates, where our DFT code's match a calculation with all the electrons."}, "notes": ["Sites are numbered by element in the order of the structure's list, and are given only where an element's atoms differ by 0.05 e or more.", "A Bader charge is not an oxidation state: in a salt it's usually smaller, and in an alloy it also counts how the atoms share the space.", "Our own script averages the atoms' charges, and gives any maximum of the density on a bond between two like atoms of a non-metal or metalloid to those atoms.", "The values leave out spin–orbit coupling.", "The remaining notes are on the crystal's structure and ground state.", "The gap in r²SCAN+rVV10 is typically 20 to 30% too narrow, by our tests."], "structure": {"cell": {"a": 3.817, "b": 11.819, "c": 15.455, "alpha": 109.32, "beta": 94.82, "gamma": 100.47}, "sites": [["Hg", "2i", 0.105, 0.336, 0.4835], ["C", "2i", 0.0063, 0.0894, 0.6678], ["C", "2i", 0.0581, 0.7933, 0.9355], ["C", "2i", 0.0623, 0.5446, 0.8692], ["C", "2i", 0.073, 0.0319, 0.3928], ["C", "2i", 0.1104, 0.2822, 0.1534], ["C", "2i", 0.1098, 0.4067, 0.1882], ["C", "2i", 0.2276, 0.6162, 0.9586], ["C", "2i", 0.2289, 0.7416, 0.9916], ["C", "2i", 0.2294, 0.9126, 0.7155], ["C", "2i", 0.3136, 0.0351, 0.7752], ["C", "2i", 0.4522, 0.9289, 0.1326], ["O", "2i", 0.3107, 1.0038, 0.1124], ["N", "2i", 0.0368, 0.8805, 0.6318], ["N", "2i", 0.1984, 0.1222, 0.7516], ["N", "2i", 0.4158, 0.8089, 0.0809], ["H", "2i", 0.0562, 0.8899, 0.9605], ["H", "2i", 0.0864, 0.8391, 0.351], ["H", "2i", 0.2302, 0.0609, 0.4614], ["H", "2i", 0.2497, 0.2425, 0.1961], ["H", "2i", 0.2405, 0.465, 0.2577], ["H", "2i", 0.3175, 0.8414, 0.7356], ["H", "2i", 0.3623, 0.5768, 1.0024], ["H", "2i", 0.4578, 0.2382, 0.8868], ["Cl", "2i", 0.0827, 0.3903, 0.8275], ["Cl", "2i", 0.3002, 0.6002, 0.6118], ["Cl", "2i", 0.4661, 0.707, 0.4142]], "relaxed_in": "r²SCAN+rVV10", "starting_structure": "a measured one from the Crystallography Open Database"}, "values": {"mean_charges_e": {"Hg": 0.93, "C": 0.39, "O": -1.21, "N": -1.3, "H": 0.15, "Cl": -0.42}, "charges_of_unlike_sites_e": {"C1": 0.58, "C2": 0.01, "C3": 0.03, "C4": 0.52, "C5": -0.02, "C6": 0.02, "C7": 0.02, "C8": 0.39, "C9": 0.57, "C10": 0.58, "C11": 1.57, "N1": -1.3, "N2": -1.27, "N3": -1.34, "H1": 0.13, "H2": 0.12, "H3": 0.1, "H4": 0.06, "H5": 0.09, "H6": 0.14, "H7": 0.07, "H8": 0.47, "Cl1": -0.26, "Cl2": -0.5, "Cl3": -0.51}, "mean_basin_volumes_Å3": {"Hg": 20.6, "C": 9.4, "O": 17.9, "N": 14.1, "H": 5.8, "Cl": 29.7}}, "ground_state": {"method": "r²SCAN+rVV10", "program": "our DFT code", "energy_above_hull_meV_per_atom": 275, "magnetic_order": "none"}, "notes_on_the_results": {"notes": ["The remaining notes are on the crystal's structure and ground state.", "Its volume ends 7% smaller than in the measured structure from which it began. The calculation leaves out thermal and zero-point expansion."]}, "run_times": {"this_property": ["Our DFT code, r²SCAN+rVV10 single point with Bader charges (54 atoms, 60 k-points): 30 s on 16 vCPUs (Intel Xeon)."]}}